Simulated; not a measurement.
{"subject": "Diffusion of one W adatom on two layers of pseudomorphic Rh on Ru(0001)", "series": ["Adatoms on two layers of pseudomorphic Rh on Ru(0001), in which the adatom changes", "W adatoms on Ru(0001), with a pseudomorphic cap beneath them, in which the cap changes"], "substrate": "The cell has Rh₃₂Ru₄₈ and one adatom, in 10.76 × 10.76 Å at 60°, and is 24.0 Å high. It was cut from the hcp crystal (a = 2.691 Å in PBEsol, and r²SCAN+rVV10's c/a of 1.577), with close-packed rows along x, and its lowest 32 atoms are held. The added element's arrangement is a chosen model, begun on the sites that continue the metal's own stacking, and wasn't compared with others, such as mixed, clustered or misfitted ones. The clean slab was relaxed in each semilocal method, also from one random shake, which found nothing lower by over 0.02 eV. No other reconstruction was tried, whatever the real face does.", "method": {"PBEsol": "Plane-wave PAW in the DFT code, with a cutoff of 420 eV (the middle of a smooth one), 3 × 3 k-points centred on Γ, Gaussian smearing of 0.15 eV extrapolated to zero, and a dipole correction. Sites and saddles were run without spin, unless a test of each found a lower magnetic state. Each site and saddle is converged to 0.03 eV/Å on DFT's own forces, and each saddle's DFT curvature along its path is negative or nearly zero, unless a doubt says otherwise. Forces had an SCF tolerance of 1e-6 eV an atom, which is looser than the default. Each energy had the default, and the program's search for lower electronic states. In a magnetic slab that search keeps the order of the slab's moments.", "r²SCAN+rVV10": "Converged in the same way at its own lattice constant (+0.2%), with a cutoff of 450 eV. Its points began at PBEsol's, and it had no search of its own for other sites or paths.", "RPBE": "Converged in the same way at its own lattice constant (+1.6%), with a cutoff of 420 eV. Its points began at PBEsol's, and it had no search of its own for other sites or paths.", "search": "The learned potential PET-MAD-S v1.6.0, corrected to this case's 12 PBEsol points, proposed the structures. From 6 unlike places it found 2 sites and traced 2 paths between sites, and 4 exchanges with one surface atom, of which DFT followed the lowest if it came within about 0.6 eV of the hops. Every energy here is DFT's, but which sites a saddle joins, and the stability of each point in other directions, rest on that corrected potential. An exchange that DFT didn't follow can still end far below the adatom's lowest site.", "left_out": "The energies have no zero-point or thermal part, and no spin–orbit coupling. The cell is neutral, and the surface has no defects but those named."}, "known_errors": ["No measurement on a strained, capped, alloyed or partly covered metal was compared. Against 87 measured barriers on flat faces, mostly of metals, r²SCAN+rVV10's median error is 26% (0.08 eV), more often too high than too low, which misses our mark of 20%. Between cases that share an adatom or a substrate and differ by over 0.1 eV, it has the right order in 169 of 186 pairs, with a mean error of 47% of the mean difference. The measurements have errors too, and those of different laboratories sometimes differ severalfold. On the 67 that all three have, the median errors are 25% in r²SCAN+rVV10, 26% in PBEsol and 19% in RPBE.", "Against 26 measured adsorption energies of metal atoms, nearly all on metals, r²SCAN+rVV10's median error is 26% (0.53 eV; always guessing the measured median gives 15%), and it binds too strongly in 21. That misses our mark of 10%.", "A harder search from other starts, begun on another potential, was made for 24 random cases of this sort. It changed none of 31 barriers by over 0.03 eV, and 2 more had a value in only one of the searches. Rearranged structures are only met by chance, and it met one over 0.1 eV below the usual search's lowest in 1 of those cases. In one its lowest site was 1.6 eV (20%) higher.", "In 15 random cases on flat metals, two more layers with a finer k-mesh and more vacuum changed barriers by a mean of 0.01 eV (2% of their mean size) and at most 0.03 eV, and adsorption energies by a mean of 0.04 eV (1% or less of their mean size) and at most 0.14 eV. In 1 case the larger cell gave no barrier. In one more the two cells' lowest sites were unlike structures, 2.8 eV apart.", "In 11 random cases on flat metals, a wider cell changed barriers by a mean of 0.01 eV (3% of their mean size) and at most 0.07 eV, and adsorption energies by a mean of 0.04 eV (1% of their mean size) and at most 0.11 eV. In one more the two cells' lowest sites were unlike structures, 1.1 eV apart."], "meanings": "An adsorption energy is from the clean slab and the free atom, and is negative where the atom binds. A barrier for hopping is the highest saddle on the lowest route that was found from the adatom's lowest site to a copy of it, less that site's energy. A structure counts as rearranged, and not as a site, if an atom of the slab has left its place, or if the adatom lies over 2 Å below where it would touch the slab from above (by covalent radii).", "doubts": ["Some of these results are doubtful; see the notes after them."], "energies_eV": {"barrier for hopping, in the easiest direction": {"PBEsol": 0.528, "r²SCAN+rVV10": 0.502, "RPBE": 0.481}, "adsorption energy": {"PBEsol": -7.744, "r²SCAN+rVV10": -6.8, "RPBE": -6.323}}, "agreement_between_methods": ["The barrier for hopping spans 0.047 eV among these 3 methods, or 9% of their mean size.", "The adsorption energy spans 1.421 eV among these 3 methods, or 20% of their mean size.", "They agree on the sign of each energy that more than one of them gives."], "rates_per_second": {"about": "At 25, 100, 250 and 400 °C, for crossing one copy of that saddle from the site that its barrier counts from, by transition-state theory with no tunnelling or recrossing. Every method takes PBEsol's prefactors, which treat the adatom alone, on a held slab, as a quantum harmonic oscillator. The prefactors haven't been checked against measurements, and an error of 0.1 eV in a barrier changes a rate 49-fold at 25 °C and 5.6-fold at 400 °C.", "hopping, in the easiest direction": {"prefactor": "3.0e12, 3.0e12, 3.0e12, 3.0e12 (from vibrations of 3.6, 3.6 and 5.8 THz at the site, and 4.3 and 5.7 THz across the saddle)", "PBEsol": "3.5e3, 2.2e5, 2.4e7, 3.3e8", "r²SCAN+rVV10": "9.8e3, 4.9e5, 4.3e7, 5.2e8", "RPBE": "2.2e4, 9.5e5, 6.9e7, 7.4e8", "fastest_over_slowest": "6.2, 4.3, 2.8, 2.2"}}, "routes_in_PBEsol": {"barrier for hopping, in the easiest direction": "Routes of this height span the whole plane. On the corrected potential one of them has 2 moves, of 1.6 and 1.6 Å, and advances by (1.4, 2.3) Å."}, "sites_and_saddles_in_PBEsol": {"lowest site": {"place": "an hcp hollow (above an atom of the second layer)", "nearest_neighbours_A": "3 Rh at 2.28", "height_over_the_clean_slab's_outermost_atom_A": 1.6, "most_displaced_atom_of_the_slab": "Rh, by 0.18 Å", "adatom's_Bader_charge_e": 0.76, "adatom's_Hirshfeld_moment_muB": 0.0, "change_in_the_work_function_eV": -0.74, "atoms_around_the_adatom_A": "W 0.00 0.00 0.00; Rh -1.48 0.85 -1.51; Rh 0.00 -1.71 -1.51; Rh 1.48 0.85 -1.51; Rh -2.72 -1.57 -1.58; Rh 2.72 -1.57 -1.58; Rh 0.00 3.14 -1.58; Rh 0.00 0.00 -3.71"}, "saddle of the hop": {"energy_over_the_lowest_site_eV": 0.528, "place": "a bridge", "nearest_neighbours_A": "2 Rh at 2.23, 1 Rh at 2.57", "height_over_the_clean_slab's_outermost_atom_A": 1.57, "most_displaced_atom_of_the_slab": "Rh, by 0.24 Å", "adatom's_Bader_charge_e": 0.74, "adatom's_Hirshfeld_moment_muB": 0.0, "change_in_the_work_function_eV": -0.69, "adatom's_rough_share_of_the_motion_along_the_path": 0.84, "atoms_around_the_adatom_A": "W 0.00 0.00 0.00; Rh 0.85 -1.33 -1.57; Rh -0.73 1.41 -1.57; Rh -1.89 -1.09 -1.35; Rh 2.04 1.18 -1.42; Rh 0.75 0.43 -3.69; Rh -0.60 -3.52 -1.55; Rh -3.35 1.24 -1.55; Rh 3.49 -1.15 -1.57; Rh 0.75 3.59 -1.57"}, "other site 1": {"energy_over_the_lowest_site_eV": 0.234, "place": "an fcc hollow (above no atom of the second layer)", "nearest_neighbours_A": "3 Rh at 2.27", "height_over_the_clean_slab's_outermost_atom_A": 1.62, "most_displaced_atom_of_the_slab": "Rh, by 0.20 Å", "adatom's_Bader_charge_e": 0.77, "adatom's_Hirshfeld_moment_muB": 0.0, "change_in_the_work_function_eV": -0.71, "atoms_around_the_adatom_A": "W 0.00 0.00 0.00; Rh -1.48 -0.85 -1.49; Rh 0.00 1.71 -1.49; Rh 1.48 -0.85 -1.49; Rh 0.00 -3.15 -1.59; Rh 2.73 1.58 -1.59; Rh -2.73 1.58 -1.59; Rh 0.00 -1.55 -3.76; Rh -1.34 0.78 -3.76; Rh 1.34 0.78 -3.76"}}, "clean_surface": {"work_function_eV": {"PBEsol": 5.38, "r²SCAN+rVV10": 5.27, "RPBE": 5.06}, "top_layer's_d_band_centre_from_the_Fermi_level_eV": {"PBEsol": {"Rh": -1.79}}, "largest_Hirshfeld_moment_of_an_atom_muB": {"PBEsol": 0.0, "r²SCAN+rVV10": 0.75, "RPBE": 0.0}}, "free_atom": {"moment_muB": {"PBEsol": 6.0, "r²SCAN+rVV10": 6.0, "RPBE": 6.0}, "note": "Each is that method's lowest state, while the real atom has 4 unpaired electrons (by ASE's table)."}, "notes_on_the_results": {"doubts": ["The clean slab is magnetic in r²SCAN+rVV10 (up to 0.75 μB on an atom), but not in PBEsol and RPBE. That magnetism may be an error of the functional, which its values then carry."]}, "run_times": ["r²SCAN+rVV10 relaxation of a bulk metal in the DFT code (2 atoms): 12 s on 8 vCPUs (AMD EPYC).", "r²SCAN+rVV10 relaxation of a clean slab (80 atoms): 1,229 s on 16 vCPUs (AMD EPYC).", "PBEsol relaxation of a bulk metal in the DFT code (2 atoms): 8 s on 8 vCPUs (AMD EPYC).", "PBEsol relaxation of a clean slab, 2 runs (80 atoms): 46 to 273 s each on 16 vCPUs (AMD EPYC).", "search for sites and paths on the learned potential PET-MAD-S v1.6.0 (81 atoms): 242 s on 8 vCPUs (AMD EPYC).", "PBEsol single points that steer the search in the DFT code, 3 runs (81 atoms): 150 to 252 s each on 16 vCPUs (AMD EPYC 9755, Intel Xeon, Intel Xeon Platinum 8488C).", "search for sites and paths on the learned potential PET-MAD-S v1.6.0, corrected to the DFT points so far, 2 runs (81 atoms): 327 to 524 s each on 8 vCPUs (AMD EPYC).", "PBEsol points that settle a minimum, and its search for lower states, in the DFT code, 2 runs (81 atoms): 414 to 436 s each on 16 vCPUs (AMD EPYC).", "PBEsol points that settle a saddle, and its search for lower states, in the DFT code (81 atoms): 1,190 s on 16 vCPUs (Intel Xeon).", "PBEsol single point of a clean slab, with the search for lower states, in the DFT code (80 atoms): 417 s on 16 vCPUs (AMD EPYC).", "PBEsol states of a free atom in the DFT code (1 atoms): 13 s on 8 vCPUs (AMD EPYC).", "PBEsol single points for the adatom's vibrations in the DFT code, 2 runs (81 atoms): 352 to 552 s each on 16 vCPUs (Intel Xeon).", "r²SCAN+rVV10 single point of a clean slab, with the search for lower states, in the DFT code (80 atoms): 517 s on 16 vCPUs (AMD EPYC).", "r²SCAN+rVV10 states of a free atom in the DFT code (1 atoms): 31 s on 8 vCPUs (AMD EPYC).", "r²SCAN+rVV10 points that settle a minimum, and its search for lower states, in the DFT code, 2 runs (81 atoms): 835 to 1,771 s each on 16 vCPUs (AMD EPYC, Intel Xeon).", "r²SCAN+rVV10 points that settle a saddle, and its search for lower states, in the DFT code (81 atoms): 1,775 s on 16 vCPUs (Intel Xeon).", "RPBE relaxation of a bulk metal in the DFT code (2 atoms): 8 s on 8 vCPUs (AMD EPYC).", "RPBE relaxation of a clean slab, 2 runs (80 atoms): 61 to 737 s each on 16 vCPUs (AMD EPYC).", "RPBE single point of a clean slab, with the search for lower states, in the DFT code (80 atoms): 1,004 s on 16 vCPUs (AMD EPYC).", "RPBE states of a free atom in the DFT code (1 atoms): 13 s on 8 vCPUs (AMD EPYC).", "RPBE points that settle a minimum, and its search for lower states, in the DFT code, 2 runs (81 atoms): 753 to 1,303 s each on 16 vCPUs (Intel Xeon).", "RPBE points that settle a saddle, and its search for lower states, in the DFT code (81 atoms): 761 s on 16 vCPUs (AMD EPYC)."]}